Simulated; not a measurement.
{"property": "formation energy and charge levels of a defect in a 2D semiconductor or insulator", "host": "monolayer ZrS₂ (1T)", "formula": "ZrS2", "defect": "an adatom of S", "symbol": "S_ad", "series": ["Adatoms on monolayer ZrS₂, with what is put in changing", "Monolayers with S as an adatom, with the host changing"], "method": "Plane-wave PAW DFT in our DFT code, on a free-standing monolayer that repeats only in its plane, with no symmetry and no vibrations. r²SCAN+rVV10 made 94 rough relaxations in a cell of 36 sites at one k-point, from different sites, remade bonds, random moves and net spins, and from the lowest neutral shapes among 120 relaxations in the learned potential PET-MAD and in another. r²SCAN+rVV10 relaxed the lowest few at each charge in the main cell of 108 sites at Γ, and HSE06, which has no dispersion here, relaxed the lowest few of those, and each charge's shape at the next. r²SCAN+rVV10 also tried HSE06's lowest. rev-vdW-DF2 relaxed only r²SCAN+rVV10's lowest, or failing that HSE06's. Each of these three functionals has its own lattice, which is held. Forces were brought under 0.025 eV/Å. The charges from −2 to +2 were tried. The screened hybrid is a single point on HSE06's structure. It is r²SCAN with a share of exact exchange that follows the sheet's calculated screening, from 9% at short range to 100% at long range. Spin–orbit coupling is only in the values that name it, which are single points with any moment along the normal. Each listed charge's lowest state in the main cell was tested by our DFT code's search for lower electronic states. A charged cell is corrected to a lone defect by our own form of the dielectric-slab correction (after Komsa and others, Phys. Rev. X 4, 031044), with r²SCAN+rVV10's static polarisabilities and the far atoms' potentials.", "lab_check_and_known_error": "This kind missed its lab check for levels, sites and ionisation energies, and passed it for the type of doping. The levels were measured by tunnelling in Mo and W dichalcogenides on substrates, while these sheets are free, and are themselves uncertain by 0.1 to 0.35 eV. With spin–orbit shifts added, HSE06's one-electron levels missed 21 measured depths by 0.30 eV on average (14% of the gap, against a mark of 10%), mostly by being shallower, and ordered 87% of clearly different pairs rightly. Its charge transition levels missed 12 by 0.29 eV (15%), the screened hybrid's by 0.27 (14%), and both ordered only 55% rightly. HSE06 had the measured type of doping in 24 of 26 cases, and the site, shape or spin in 10 of 14, some of them measured on thicker crystals, and two hosts' ionisation energies missed by 3% on average. Before doubtful measurements were set aside those were 25 of 29, 10 of 15 and, for three hosts, 6%. No formation energy was checked against a measurement. In r²SCAN+rVV10, and mostly in Mo and W dichalcogenides, a cell about twice as large moved formation energies and levels by 0.02 eV on average (under 1% of the mean energy or gap), though a shallow carrier's can move by 0.2. In that functional VASP repeated 49 formation energies to 0.02 eV on average (0.7% of their mean size), and 99 levels to under 0.01 eV (0.3% of the gap). In 59 cases from across this kind, a search with three times the starts found an HSE06 state that was over 0.1 eV lower (4% of a typical gap) at 10 of 195 charges, by up to 0.85 eV, though at none in a Mo or W dichalcogenide.", "definitions": "A defect counts as named while its guests stay near their sites and no other atom leaves its own by most of a bond. Other defects of the same atoms, such as swaps, weren't searched in full. Charge transition levels are thermodynamic, between the lowest shapes and spins found at each charge, and include the weakly screened energy of charging a sheet in vacuum. Of the band gaps, only the screened hybrid's and G₀W₀'s have that energy too, so a level just beyond another method's edge (a negative depth) can be inside a free sheet's gap. The screened hybrid's depths can be a few tenths of an eV too large, as its gap is mostly wider than G₀W₀'s and lacks spin–orbit coupling. A substrate or a dielectric would narrow the gap, and make donors and acceptors shallower. A carrier spreads over the cell if its mean weight on the outer half of the atoms is over 60% of that on all. A charge that is only such a carrier isn't counted, and a method that doesn't hold a charge has no value for its levels. A defect that is positive at mid-gap acts as a donor, and one that is negative as an acceptor, while a neutral one may still be a deep trap. There two charges are given where a level lies within 0.1 eV, and a neutral defect's spread carrier counts as given up. The screening length is 2π times the in-plane polarisability. One-electron levels are Kohn–Sham eigenvalues above that method's valence band, aligned by the far atoms with no charge correction. They're among the ten bands on either side of the last filled one, less those that spread over the cell. Without spin or spin–orbit coupling each holds two electrons. HSE06's solid reservoirs have r²SCAN+rVV10's cells, which are scaled to its own minimum unless they hold layers, chains or molecules. In a limit that is rich in one of the host's elements, the monolayer sets the other's, and no further compound is considered. A method in which the monolayer is unstable against its elements has no such limits. Heights count from the bent sheet, and nearest atoms are in Å from the defect's middle, with z along the normal. Moments are Hirshfeld's. A small v is a vacancy.", "notes": ["S_ad(-2) bends or strains the whole cell, so its energy depends on the cell's size.", "In HSE06 the charge -2 is stable over less than 0.15 eV, which is within the method's error."], "host_values": {"lattice_constants_Å": {"HSE06": [3.678], "r²SCAN+rVV10": [3.678], "rev-vdW-DF2": [3.664]}, "bonds_in_HSE06_Å": {"Zr–S": [2.56]}, "band_gap_eV": {"HSE06": 2.05, "screened hybrid": 2.86, "r²SCAN+rVV10": 1.54, "rev-vdW-DF2": 1.14, "r²SCAN+rVV10 with spin–orbit coupling": 1.49, "G₀W₀ from r²SCAN, on HSE06's structure": 2.77}, "valence_band_from_the_vacuum_eV": {"HSE06": -7.11, "screened hybrid": -7.51, "r²SCAN+rVV10": -6.8, "rev-vdW-DF2": -6.59, "r²SCAN+rVV10 with spin–orbit coupling": -6.76}, "static_screening_length_in_r²SCAN+rVV10_Å": 122.3, "carriers_trapped_by_the_perfect_sheet": {"about": "In the same cells and methods, the sheet with no defect was searched for a pair of holes or of electrons that traps itself, from joined atoms and broken bonds, and in HSE06 for a single carrier, from a few distortions. A positive depth means that they are lower trapped than in the band, and a negative one that the state is metastable. No barrier to trapping was calculated, and none of this was checked against a measurement.", "states": [{"carriers": "two holes", "structure_in_HSE06": "Of the host's atoms, these have drawn together: S–S from 3.68 to 2.08 Å. Of the host's atoms, these have drawn apart: S–Zr from 2.56 to 3.67 Å (×2). The sheet bends by 0.3 Å across the cell.", "transition": "(+2/0)", "above_the_valence_band_eV": {"HSE06": -0.04, "screened hybrid": 0.24, "r²SCAN+rVV10": -0.44}}]}, "formation_energy_eV_per_formula_unit": {"HSE06": -5.29, "r²SCAN+rVV10": -5.19, "rev-vdW-DF2": -4.7}}, "formation_energy_when_neutral_eV": {"from α-S": {"HSE06": 0.68, "r²SCAN+rVV10": 0.72, "rev-vdW-DF2": 0.6}, "Zr-rich": {"HSE06": 3.33, "r²SCAN+rVV10": 3.32, "rev-vdW-DF2": 2.95}, "S-rich": {"HSE06": 0.68, "r²SCAN+rVV10": 0.72, "rev-vdW-DF2": 0.6}}, "energy_released_as_the_free_neutral_atom_joins_the_sheet_eV": {"HSE06": 2.14, "r²SCAN+rVV10": 2.35, "rev-vdW-DF2": 2.55}, "charge_with_the_Fermi_level_at_mid_gap": {"HSE06": "0", "screened hybrid": "0", "r²SCAN+rVV10": "0", "rev-vdW-DF2": "0"}, "charges_stable_within_the_gap": {"HSE06": [2, 0, -2], "screened hybrid": [2, 0, -2]}, "charge_transition_levels": [{"transition": "(+2/+1)", "from_the_vacuum_eV": {"HSE06": -6.6, "screened hybrid": -6.71, "r²SCAN+rVV10": -6.71, "rev-vdW-DF2": -6.71, "r²SCAN+rVV10 with spin–orbit coupling": -6.71}, "above_the_valence_band_eV": {"HSE06": 0.51, "screened hybrid": 0.79, "r²SCAN+rVV10": 0.09, "rev-vdW-DF2": -0.11, "r²SCAN+rVV10 with spin–orbit coupling": 0.05}, "below_the_conduction_band_eV": {"HSE06": 1.55, "screened hybrid": 2.06, "r²SCAN+rVV10": 1.44, "rev-vdW-DF2": 1.25, "r²SCAN+rVV10 with spin–orbit coupling": 1.45}, "notes_on_the_results": {"caution": ["In HSE06 the charge +1 is never the lowest (negative U)."]}}, {"transition": "(+1/0)", "caution": "Some of these results are doubtful; see the notes after them.", "from_the_vacuum_eV": {"HSE06": -6.98, "screened hybrid": -6.97, "r²SCAN+rVV10": -6.89, "rev-vdW-DF2": -6.87, "r²SCAN+rVV10 with spin–orbit coupling": -6.89}, "above_the_valence_band_eV": {"HSE06": 0.13, "screened hybrid": 0.54, "r²SCAN+rVV10": -0.09, "rev-vdW-DF2": -0.27, "r²SCAN+rVV10 with spin–orbit coupling": -0.13}, "below_the_conduction_band_eV": {"HSE06": 1.93, "screened hybrid": 2.32, "r²SCAN+rVV10": 1.63, "rev-vdW-DF2": 1.41, "r²SCAN+rVV10 with spin–orbit coupling": 1.63}, "notes_on_the_results": {"caution": ["In HSE06 the perfect sheet's own level for trapped holes is deeper than this one or within 0.2 eV of it, so in this step the defect holds them little better, if at all. In HSE06 the charge +1 is never the lowest (negative U)."]}}, {"transition": "(0/-1)", "from_the_vacuum_eV": {"HSE06": -4.99, "screened hybrid": -5.02}, "above_the_valence_band_eV": {"HSE06": 2.12, "screened hybrid": 2.49}, "below_the_conduction_band_eV": {"HSE06": -0.06, "screened hybrid": 0.37}, "notes_on_the_results": {"caution": ["In HSE06 the charge -1 is never the lowest (negative U)."]}}, {"transition": "(-1/-2)", "from_the_vacuum_eV": {"HSE06": -5.33, "screened hybrid": -5.39}, "above_the_valence_band_eV": {"HSE06": 1.78, "screened hybrid": 2.12}, "below_the_conduction_band_eV": {"HSE06": 0.27, "screened hybrid": 0.74}, "notes_on_the_results": {"caution": ["In HSE06 the charge -1 is never the lowest (negative U)."]}}, {"transition": "(+2/0)", "from_the_vacuum_eV": {"HSE06": -6.79, "screened hybrid": -6.84, "r²SCAN+rVV10": -6.8, "rev-vdW-DF2": -6.79, "r²SCAN+rVV10 with spin–orbit coupling": -6.8}, "above_the_valence_band_eV": {"HSE06": 0.32, "screened hybrid": 0.66, "r²SCAN+rVV10": 0.0, "rev-vdW-DF2": -0.19, "r²SCAN+rVV10 with spin–orbit coupling": -0.04}, "below_the_conduction_band_eV": {"HSE06": 1.74, "screened hybrid": 2.19, "r²SCAN+rVV10": 1.54, "rev-vdW-DF2": 1.33, "r²SCAN+rVV10 with spin–orbit coupling": 1.54}}, {"transition": "(0/-2)", "from_the_vacuum_eV": {"HSE06": -5.16, "screened hybrid": -5.21, "r²SCAN+rVV10": -5.19, "rev-vdW-DF2": -5.3, "r²SCAN+rVV10 with spin–orbit coupling": -5.19}, "above_the_valence_band_eV": {"HSE06": 1.95, "screened hybrid": 2.3, "r²SCAN+rVV10": 1.61, "rev-vdW-DF2": 1.29, "r²SCAN+rVV10 with spin–orbit coupling": 1.57}, "below_the_conduction_band_eV": {"HSE06": 0.11, "screened hybrid": 0.56, "r²SCAN+rVV10": -0.08, "rev-vdW-DF2": -0.16, "r²SCAN+rVV10 with spin–orbit coupling": -0.08}}], "agreement_of_the_methods": "HSE06, r²SCAN+rVV10 and rev-vdW-DF2 agree on the sign of the formation energy from the elements, and span 0.12 eV, or 17% of the largest. HSE06, screened hybrid, r²SCAN+rVV10 and rev-vdW-DF2 agree on its charge at mid-gap. From the vacuum, the 4 functionals' (+2/+1) levels span 0.11 eV, or 5% of HSE06's gap. From the vacuum, the 4 functionals' (+1/0) levels span 0.11 eV, or 5% of HSE06's gap. From the vacuum, the 2 functionals' (0/-1) levels span 0.03 eV, or 1% of HSE06's gap. From the vacuum, the 2 functionals' (-1/-2) levels span 0.06 eV, or 3% of HSE06's gap. From the vacuum, the 4 functionals' (+2/0) levels span 0.05 eV, or 2% of HSE06's gap. From the vacuum, the 4 functionals' (0/-2) levels span 0.14 eV, or 7% of HSE06's gap.", "states": [{"charge": 2, "method": "HSE06", "net_spin_μB": 0, "structure": "One S lies 1.20 Å beyond the sheet's outer plane of atoms, bridging two atoms, with 2 S at 2.08 Å and 1 Zr at 2.68 Å. Of the host's atoms, these have drawn apart: S–Zr from 2.56 to 3.07 Å (×2).", "Bader_charges_e": ["S +0.05"], "one_electron_levels_in_the_gap_eV": {"HSE06": ["1.95: empty, 54% on S, 46% on Zr"], "r²SCAN+rVV10 with spin–orbit coupling": ["1.30 (×2): empty"]}, "charge_correction_eV": 1.85, "nearest_atoms": ["S 0.00 0.00 2.64", "S -1.74 -0.43 1.59", "S 1.74 -0.43 1.58", "Zr 0.00 1.02 0.16", "S 0.00 3.16 1.42", "S 0.00 -3.45 1.33"]}, {"charge": 1, "method": "HSE06", "net_spin_μB": 1, "structure": "One S lies 1.36 Å beyond the sheet's outer plane of atoms, with 1 S at 1.98 Å and 1 Zr at 2.57 Å. The sheet bends by 0.2 Å across the cell.", "largest_moments_μB": ["S 0.54", "S 0.21", "S 0.05"], "Bader_charges_e": ["S -0.06"], "one_electron_levels_in_the_gap_eV": {"HSE06": ["0.93: down, empty, 89% on S, 11% on Zr"], "r²SCAN+rVV10 with spin–orbit coupling": ["0.34: empty"]}, "charge_correction_eV": 0.49, "nearest_atoms": ["S 0.00 0.00 2.93", "S 1.41 -0.74 1.75", "Zr -0.69 0.51 0.52", "S -2.69 -0.67 1.63", "S -0.69 2.82 1.62"], "next_states_found": [{"higher_by_eV": {"HSE06": 0.07}, "net_spin_μB": 1, "structure": "One S lies 0.64 Å outwards and 1.01 Å sideways from a site of S, with 1 S at 2.00 Å and 2 Zr at 2.74 and 2.80 Å. From it, that site's other neighbours are 1 Zr at 3.95 Å. One S lies 0.64 Å outwards and 1.02 Å sideways from a site of S, with 1 S at 2.00 Å and 2 Zr at 2.73 and 2.81 Å. The sheet bends by 0.2 Å across the cell."}]}, {"charge": 0, "method": "HSE06", "net_spin_μB": 0, "structure": "One S lies 0.61 Å outwards and 1.04 Å sideways from a site of S, with 1 S at 2.07 Å and 2 Zr at 2.61 and 2.63 Å. From it, that site's other neighbours are 1 Zr at 3.89 Å. One S lies 0.61 Å outwards and 1.05 Å sideways from a site of S, with 1 S at 2.07 Å and 2 Zr at 2.62 Å. The sheet bends by 0.3 Å across the cell.", "Bader_charges_e": ["S -0.54", "S -0.54"], "one_electron_levels_in_the_gap_eV": {"HSE06": [], "r²SCAN+rVV10 with spin–orbit coupling": []}, "nearest_atoms": ["S -0.56 -0.87 2.29", "S 0.47 0.92 2.29", "Zr -1.62 0.94 0.73", "Zr 2.04 1.13 0.20", "Zr 0.04 -2.34 0.19", "S 2.03 3.31 1.59", "S -1.85 -3.41 1.58", "S 0.01 1.97 -1.04", "S -1.70 -0.99 -1.04", "S 1.82 -1.05 -1.07", "S -1.77 3.33 1.73", "S -3.76 -0.13 1.73", "S 1.95 -3.32 1.61", "S 3.85 -0.03 1.61", "Zr 0.08 4.22 0.17", "Zr -3.61 -2.18 0.16"], "next_states_found": [{"higher_by_eV": {"HSE06": 0.18}, "net_spin_μB": 0, "structure": "One S lies 1.37 Å beyond the sheet's outer plane of atoms, with 1 S at 2.03 Å and 1 Zr at 2.50 Å. The sheet bends by 0.2 Å across the cell."}]}, {"charge": -1, "method": "HSE06", "net_spin_μB": 1, "structure": "One S lies 0.69 Å outwards and 1.05 Å sideways from a site of S, with 1 S at 2.07 Å and 2 Zr at 2.58 and 2.64 Å. From it, that site's other neighbours are 1 Zr at 3.82 Å. One S lies 0.69 Å outwards and 1.05 Å sideways from a site of S, with 1 S at 2.07 Å and 2 Zr at 2.58 and 2.64 Å. The sheet bends by 0.3 Å across the cell.", "largest_moments_μB": ["Zr 0.22", "Zr 0.16", "Zr 0.16"], "Bader_charges_e": ["S -0.56", "S -0.56"], "one_electron_levels_in_the_gap_eV": {"HSE06": ["1.58: up, filled, 61% on Zr, 39% on S"]}, "charge_correction_eV": 0.42, "nearest_atoms": ["S -0.57 -0.87 2.38", "S 0.47 0.93 2.38", "Zr -1.56 0.90 0.69", "Zr 1.98 1.06 0.29", "Zr 0.07 -2.25 0.29", "S 2.03 3.30 1.61", "S -1.85 -3.41 1.61", "S -1.69 -1.04 -1.06", "S 0.05 1.98 -1.06", "S 1.88 -1.08 -1.07", "S -3.73 -0.14 1.71", "S -1.75 3.31 1.71", "S 3.88 -0.05 1.64", "S 1.99 -3.33 1.64", "Zr -3.58 -2.17 0.17", "Zr 0.09 4.18 0.17"], "next_states_found": [{"higher_by_eV": {"HSE06": 0.39}, "net_spin_μB": 1, "structure": "One S lies 0.74 Å beyond the sheet's outer plane of atoms, in a hollow, with 1 S at 2.37 Å and 3 Zr at 2.56 (×2) and 3.07 Å. The sheet bends by 0.5 Å across the cell."}]}, {"charge": -2, "method": "HSE06", "net_spin_μB": 0, "structure": "One S lies 0.68 Å beyond the sheet's outer plane of atoms, in line with a site of S on the sheet's far side along the normal, with 3 Zr at 2.57 Å. The sheet bends by 0.6 Å across the cell.", "Bader_charges_e": ["S -0.90"], "one_electron_levels_in_the_gap_eV": {"HSE06": ["0.22 (×2): filled, 82% on S, 18% on Zr"], "r²SCAN+rVV10 with spin–orbit coupling": ["0.17 (×2): filled", "0.20 (×2): filled"]}, "charge_correction_eV": 1.75, "nearest_atoms": ["S 0.00 0.00 2.57", "Zr -1.72 -0.99 0.93", "Zr 1.72 -0.99 0.93", "Zr 0.00 1.99 0.93", "S -2.32 1.34 1.91", "S 0.00 -2.68 1.91", "S 2.32 1.34 1.91", "S 0.00 0.00 -0.70"], "next_states_found": [{"higher_by_eV": {"HSE06": 0.74}, "net_spin_μB": 0, "structure": "One S lies 0.75 Å outwards and 1.05 Å sideways from a site of S, with 1 S at 2.07 Å and 2 Zr at 2.56 and 2.64 Å. From it, that site's other neighbours are 1 Zr at 3.76 Å. One S lies 0.74 Å outwards and 1.05 Å sideways from a site of S, with 1 S at 2.07 Å and 2 Zr at 2.56 and 2.64 Å. The sheet bends by 0.3 Å across the cell."}]}], "lowest_neutral_shapes_of_the_search": [{"method": "r²SCAN+rVV10, roughly, in the small cell", "above_the_lowest_eV": 0.0, "net_spin_μB": 0, "structure": "One S lies 0.59 Å outwards and 1.05 Å sideways from a site of S, with 1 S at 2.07 Å and 2 Zr at 2.62 Å. From it, that site's other neighbours are 1 Zr at 3.91 Å. One S lies 0.58 Å outwards and 1.04 Å sideways from a site of S, with 1 S at 2.07 Å and 2 Zr at 2.62 Å."}, {"method": "r²SCAN+rVV10, roughly, in the small cell", "above_the_lowest_eV": 0.14, "net_spin_μB": 0, "structure": "One S lies 1.37 Å beyond the sheet's outer plane of atoms, with 1 S at 2.03 Å and 1 Zr at 2.52 Å."}, {"method": "r²SCAN+rVV10, roughly, in the small cell", "above_the_lowest_eV": 0.85, "net_spin_μB": 0, "structure": "One S lies 1.97 Å beyond the sheet's outer plane of atoms, in line with a site of S along the normal, with 1 S at 1.97 Å."}], "run_times": ["r²SCAN+rVV10 single point in our DFT code (36 atoms): 11 s on 4 vCPUs (AMD EPYC).", "r²SCAN+rVV10 rough relaxations of the search, up to eight in turn, in our DFT code, 16 runs (37 atoms): 56 to 1,186 s each on 4 vCPUs (AMD EPYC, Intel Xeon).", "relaxations with a learned potential, and not DFT (37 atoms): 9 s on one shared H100.", "relaxations with the learned potential PET-MAD, and not DFT (37 atoms): 91 s on 16 vCPUs (AMD EPYC).", "r²SCAN+rVV10 single point in our DFT code, 6 runs (108 to 109 atoms): 29 to 86 s each on 16 vCPUs (AMD EPYC).", "r²SCAN+rVV10 relaxation in our DFT code, 12 runs (109 atoms): 89 to 336 s each on 16 vCPUs (AMD EPYC, AMD EPYC 9755).", "HSE06 single point in our DFT code (108 atoms): 15 s on one H200.", "HSE06 relaxation in our DFT code, 4 runs (109 atoms): 13 to 17 s each on one H100.", "HSE06 relaxation in our DFT code, 9 runs (109 atoms): 11 to 30 s each on one H200.", "HSE06 relaxation in our DFT code, 2 runs (109 atoms): 131 to 705 s each on 16 vCPUs (AMD EPYC).", "HSE06 search for a lower electronic state in our DFT code, 3 runs (109 atoms): 32 to 39 s each on one H200.", "r²SCAN+rVV10 search for a lower electronic state in our DFT code, 5 runs (109 atoms): 131 to 245 s each on 16 vCPUs (AMD EPYC).", "screened hybrid single point in our DFT code (108 atoms): 24 s on one H100.", "screened hybrid single point with a search for a lower electronic state in our DFT code, 3 runs (109 atoms): 37 to 74 s each on one H200.", "rev-vdW-DF2 single point in our DFT code (108 atoms): 21 s on 16 vCPUs (AMD EPYC).", "rev-vdW-DF2 relaxation with a search for a lower electronic state in our DFT code, 5 runs (109 atoms): 49 to 202 s each on 16 vCPUs (AMD EPYC).", "r²SCAN+rVV10 spin–orbit single point in our DFT code (108 atoms): 16 s on one H200.", "r²SCAN+rVV10 spin–orbit single point with a search for a lower electronic state in our DFT code, 3 runs (109 atoms): 20 to 23 s each on one H200.", "HSE06 search for a lower electronic state in our DFT code (109 atoms): 818 s on 16 vCPUs (AMD EPYC).", "HSE06 search for a lower electronic state in our DFT code, 2 runs (109 atoms): 29 to 37 s each on one H100.", "screened hybrid single point with a search for a lower electronic state in our DFT code, 2 runs (109 atoms): 42 to 87 s each on one H100.", "r²SCAN+rVV10 spin–orbit single point with a search for a lower electronic state in our DFT code (109 atoms): 212 s on 32 vCPUs (AMD EPYC)."]}